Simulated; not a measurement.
{"formula": "Ba2CoUO6", "space_group": "Fm-3m", "property": "refractive index and optical absorption", "method": {"name": "r²SCAN+U by independent particles, moved to HSE06's gap, without excitons, local fields, phonons or spin–orbit coupling", "program": "dft", "known_error": "We have no test on magnets, and in our tests on 54 other crystals with direct gaps over 1.2 eV, it missed the refractive index measured below the gap by 3% on average."}, "notes": ["The onsets share the error of HSE06's gap. In our tests on 44 magnetic insulators of 3d metals, HSE06 missed the measured gap, mostly an edge of absorption, by 0.7 eV on average, and was usually too wide.", "The remaining notes are on the crystal's structure and ground state.", "In our tests on oxides, the gap in r²SCAN with a U missed measured ones by 0.5 eV on average, and was about as often too wide as too narrow.", "With spin–orbit coupling a gap in r²SCAN+U is usually too narrow, so it needn't be nearer the real one than the gap without.", "r²SCAN+U can choose the wrong magnetic order, or give one to a crystal that really has none."], "caution": "Some of these results are doubtful; see the notes after them.", "values": {"refractive_index_at_long_wavelengths": 2.12, "electronic_permittivity": 4.49, "refractive_index_at_589_nm": 2.18, "abbe_number": 23, "onset_of_direct_absorption_at_1_per_μm_eV": 3.84, "onset_above_band_gap_eV": 0.87, "onset_of_direct_absorption_at_10_per_μm_eV": 3.97, "direct_absorption_at_589_nm_per_μm": 0, "efficiency_of_an_ideal_solar_cell_0.5_μm_thick_by_direct_absorption_percent": 0.6}, "structure": {"cell": {"a": 8.395}, "sites": [["Ba", "8c", 0.25, 0.25, 0.25], ["Co", "4a", 0, 0, 0], ["U", "4b", 0.5, 0.5, 0.5], ["O", "24e", 0.252, 0, 0]], "relaxed_in": "r²SCAN+U (U = 2.3 eV on Co and 1 eV on uranium)", "starting_structure": "a calculated one from the Materials Project"}, "ground_state": {"method": "r²SCAN+U", "program": "dft", "energy_above_hull_meV_per_atom": 0, "magnetic_order": "antiferromagnetic"}, "notes_on_the_results": {"notes": ["Every transition is moved up by 1.20 eV, which makes the least direct gap 2.98 eV, as in HSE06. That is also its band gap.", "The transition across r²SCAN+U's least direct gap is forbidden or nearly so: its Kane energy 2|p|²/m is under 0.01 eV. No transition at that point up to 3.0 eV higher has a mean Kane energy of 1 eV.", "Direct absorption that is under 1 per μm, but can still matter in a thick piece, begins at the least direct gap of 2.98 eV.", "The polarisations' onsets lie close together: their spread, from where one reaches 1 per μm to where all do, is 0.02 eV.", "Up to 10 eV, the mean ε₂, smoothed, has peaks of 1.6 at 4.1 eV, 4.9 at 5.2 eV, 3.7 at 7.1 eV and 5.6 at 9.0 eV.", "Sunlight (AM1.5G) offers 2.0 mA/cm² above the band gap of 2.98 eV, of which a film 500 nm thick on a mirror, with no reflection at its front, absorbs 0.3. With only the radiative loss of a perfect absorber with that gap, a film's efficiency would be 0.6%.", "In a magnet one shift for all transitions is crude, and those within an ion's own shell, which colour many such crystals, are missing. Its magnetic order, with its orbitals, has less symmetry than the given structure, and so adds to any difference between polarisations. Domains, or warmth, would average that part out. If p, d or f levels of uranium form a band edge, spin–orbit coupling mixes them, which can brighten a weak or forbidden transition, though not one that parity forbids. r²SCAN+U misplaces the f levels of uranium, so the transitions from or to them are unreliable.", "The order of its spins splits polarisations that the given structure makes alike, so the spread of the onsets is unsure, and the birefringence may owe something to that order.", "Spin–orbit coupling, which is left out, narrows the band gap by an estimated 0.25 eV, and may move the onsets by as much. The Abbe number would be lower, with the edge so near to blue light."]}, "run_times": {"this_property": ["HSE06 single point with band energies (20 atoms, 24 k-points, bands at 6 k-points, spin-polarised): 7.2 min on 16 vCPUs (AMD EPYC).", "r²SCAN+U single point with independent-particle optics, 2 runs (20 atoms, 160 k-points, spin-polarised): 72 s (1 k-point for the optics, 84 empty bands) and 22 min (117 empty bands) on 16 vCPUs (AMD EPYC).", "Together these used 8.2 vCPU-hours."]}}